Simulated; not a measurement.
{"formula": "Pd2Pt6Al", "space_group": "P4_2/mnm", "property": "optical response and colour of a metal", "method": {"name": "r²SCAN", "program": "dft", "known_error": "In our tests on 21 metals, its reflectance near 633 nm missed the measured one by 4 percentage points in the median, but by 19 to 28 in copper, TiN and AuAl₂, and in an earlier test by 38 in VN."}, "notes": ["The spectrum is that of independent particles, without local fields or spin–orbit coupling. The free electrons' damping isn't calculated, but taken as 0.1 eV. The transitions between bands are smeared by 0.1 eV, and their lifetimes, which would smooth peaks and dips, are left out.", "A reflectance is a flat surface's at normal incidence, and the colour is that of its mirror reflection in daylight. They and ε are means over polarisations. The film is free-standing and has that mean ε, and the sunlight is AM1.5G. The sphere is far smaller than the wavelength, and a value for a range is a mean over photon energy.", "The lowest plasmon is taken as the first energy at which ε₁ rises through zero with an ε₂ under 2, or under 5 if that zero is sharp."], "structure": {"cell": {"a": 8.307, "c": 3.89}, "sites": [["Pd", "4f", 0.3365, 0.3365, 0], ["Pt", "4g", 0.3378, 0.6622, 0], ["Pt", "8i", -0.0013, 0.6707, 0], ["Al", "2a", 0, 0, 0]], "relaxed_in": "r²SCAN", "starting_structure": "a guess, made by putting other elements into another crystal's structure, and relaxing or resizing it with learned potentials"}, "values": {"unscreened_plasma_energy_of_free_electrons_eV": 4.92, "polarisation_of_plasmon_and_onset": "none, as they are those of the mean ε", "lowest_plasmon_eV": null, "interband_onset_eV": null, "reflectance_percent": {"450 nm": 63, "550 nm": 70, "633 nm": 73, "650 nm": 73}, "permittivity_at_633_nm": {"ε1": -17, "ε2": 21}, "interband_ε2": {"0.5 eV": 142, "0.75 eV": 78, "1 eV": 48, "1.25 eV": 38, "1.5 eV": 29, "2 eV": 20, "3 eV": 11, "5 eV": 5.4}, "plasmonic_quality_−ε1/ε2_at_633_nm": 0.84, "colour_CIELAB": {"L*": 87, "a*": 0, "b*": 5, "C*": 5}, "sunlight_absorbed_by_an_opaque_piece_percent": 25, "daylight_through_a_10_nm_film_percent": 21, "width_of_hyperbolic_range_eV": 0.0, "absorption_of_a_small_sphere_in_water_um2_per_um3": {"400 to 700 nm": 14, "700 to 1350 nm": 2.7}, "mean_interband_ε2_from_800_to_2500_nm": 59}, "ground_state": {"method": "r²SCAN", "program": "dft", "energy_above_hull_meV_per_atom": 2, "magnetic_order": "none"}, "notes_on_the_results": {"notes": ["The free electrons' plasma energy is 4.92 eV (4.9 across c and 5.0 along c). The mean ε₁ first rises through zero at 5.99 eV, but with an ε₂ of 4.3 that is too damped to count as a plasmon. With such a loss a zero counts only if its width is under a fifth of its energy, and this one's width is 5.74 eV. The mean ε has no plasmon up to 24 eV.", "The mean ε₂ of the transitions between bands is already over 1 at 0.3 eV, the lowest energy that is looked at, so no onset is given.", "At 633 nm, depending on the polarisation, it reflects 71% across c and 76% along c, a contrast of 5 points.", "The absorption of a small sphere of it in water has no strong, clear peak between 0.5 and 5 eV, but rises to 90 μm² per μm³ by 5 eV. The sphere's plasmon needs ε₁ near −3.5 and a small ε₂.", "From 5.93 eV to 6.05 eV, ε₁ is negative for one polarisation and positive for another. But to count as hyperbolic it has to be larger in size than ε₂ in both, and no such range is 0.05 eV wide. Within that stretch it comes nearest at 6.01 eV, where ε is 0.09 + 4.4i across c and −0.09 + 4.2i along c."]}, "run_times": {"this_property": ["r²SCAN single point with independent-particle optics (18 atoms, 216 k-points, 312 bands, k·p interpolation between the k-points): 14 min on 4 vCPUs (Intel Xeon)."]}}